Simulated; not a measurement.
{"formula": "Sc3MnCu2", "space_group": "P4/mmm", "property": "electric field gradients and quadrupole couplings", "method": {"name": "r²SCAN", "program": "dft", "known_error": "In our tests on 74 crystals, none a known magnet or with a U, 83 quadrupole couplings lay typically 10% from the measured ones, but small ones can be far off, and in four salts with nearly degenerate d orbitals Fe's Mössbauer splittings were mostly 1.6 to 3 times too large."}, "notes": ["The gradients are for atoms at rest. Vzz is the tensor's principal value of largest size. A coupling is the size of eQVzz/h, for the isotope's tabulated quadrupole moment Q (Stone, IAEA, INDC(NDS)-0833, 2021). A site's number counts its element's sites in the structure's order.", "The gradients are those of the magnetic state, whose order, uneven filling of the orbitals or slight distortion can give a site a gradient or an asymmetry that the structure's symmetry forbids. Where it makes a site's atoms differ, the largest is given. An NQR line leaves out the hyperfine field of that order, which would split it.", "The remaining notes are on the crystal's structure and ground state.", "r²SCAN can give a metal moments that are too large, or that the real one lacks, and can choose the wrong order."], "caution": "Some of these results are doubtful; see the notes after them.", "structure": {"cell": {"a": 3.24, "c": 10.16}, "sites": [["Sc", "1a", 0, 0, 0], ["Sc", "2g", 0, 0, 0.3188], ["Mn", "1d", 0.5, 0.5, 0.5], ["Cu", "2h", 0.5, 0.5, 0.1632]], "relaxed_in": "r²SCAN", "starting_structure": "a calculated one from the Alexandria database"}, "values": {"sites": {"Sc1": {"Vzz_1e21_V_per_m2": -0.62, "asymmetry": 0.7, "isotope": "45Sc", "quadrupole_coupling_size_MHz": 3.28, "highest_NQR_line_MHz": 0.667}, "Sc2": {"Vzz_1e21_V_per_m2": 0.39, "asymmetry": 0.03, "isotope": "45Sc", "quadrupole_coupling_size_MHz": 2.07, "highest_NQR_line_MHz": 0.444}, "Mn": {"Vzz_1e21_V_per_m2": -1.08, "asymmetry": 0.6, "isotope": "55Mn", "quadrupole_coupling_size_MHz": 8.58, "highest_NQR_line_MHz": 2.42}, "Cu": {"Vzz_1e21_V_per_m2": 0.28, "asymmetry": 0.33, "Vzz_axis": "at right angles to c", "isotope": "63Cu", "quadrupole_coupling_size_MHz": 1.48, "highest_NQR_line_MHz": 0.753}}}, "ground_state": {"method": "r²SCAN", "program": "dft", "energy_above_hull_meV_per_atom": 35, "magnetic_order": "antiferromagnetic"}, "notes_on_the_results": {"notes": ["At Cu, a coarser mesh of k-points changes the gradient by 12%.", "By Löwdin's projections, Cu's d orbitals hold 9.69 electrons, and dxy + dx²−y² − (dxz + dyz)/2 − dz² is 0.00, with z along the axis of Vzz. These counts move charge from anions to cations, so they compare only between sites with like neighbours, and to about 0.03 electron. A positive imbalance makes Vzz more positive, but uneven p orbitals, which aren't counted, often outweigh it.", "At Sc1, Sc2 and Mn, a coarser mesh of k-points may change the gradient by up to a quarter, or by 0.04 × 10²¹ V/m² where it is small.", "The remaining notes are on the crystal's structure and ground state.", "In its magnetic order, a distortion strains the crystal by up to 1.4%, which is averaged out in the structure that is given."]}, "run_times": {"this_property": ["r²SCAN single point with electric field gradients, 2 runs (12 atoms, spin-polarised): 19 s (440 k-points) and 38 s (880 k-points) on 16 vCPUs (AMD EPYC).", "r²SCAN single point (12 atoms, 440 k-points, spin-polarised): 32 s on 16 vCPUs (AMD EPYC).", "Together these used 24 vCPU-minutes."]}}